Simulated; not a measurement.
{"formula": "RbTlIn2I6", "space_group": "R3", "property": "relaxed structure and formation energy", "method": {"name": "r²SCAN+rVV10", "program": "our DFT code"}, "notes": ["A learned potential took the relaxation's first steps, and DFT finished it. No distortion of lower symmetry was looked for, except any that an order of spins or orbitals brings, so the crystal may be unstable against one.", "The values with spin–orbit coupling rest on a further run, with no atom moved. All the others leave it out. In our tests on six compounds, our DFT code and VASP differed by 0.01 eV per atom on average in the coupling's effect on the formation energy.", "The hull is built from a list of measured and predicted phases of these elements, in the same method. Most of those were relaxed by a learned potential and then loosely by DFT, which in a few left the potential's cell as it was.", "Without spin–orbit coupling, which lowers free atoms of Tl, Pb, Bi and Po, the cohesive energy is too high.", "A label such as In1 counts that element's sites, in the structure's order.", "The formation energy is relative to bcc Rb, hcp Tl, fcc In and solid I₂.", "Our list of phases has no other structure of this formula, so none was compared.", "Without spin–orbit coupling, the gap in r²SCAN+rVV10 of a halide of Tl or Pb is typically about 10% too narrow."], "caution": "Some of these results are doubtful; see the notes after them.", "values": {"formation_energy_eV_per_atom": -0.805, "energy_above_hull_meV_per_atom": 54, "cohesive_energy_eV_per_atom": 2.52, "band_gap_eV": 0.71, "gap_is_direct": false, "least_direct_gap_eV": 1.06, "density_g_per_cm3": 4.93, "volume_Å3_per_atom": 43.11, "magnetic_order": "none", "formation_energy_with_spin_orbit_eV_per_atom": -0.778, "band_gap_with_spin_orbit_eV": 0.69, "least_direct_gap_with_spin_orbit_eV": 1.02, "dimensions_of_bonding": 3, "is_polar": true, "nearest_neighbours_Å": {"In–I": 2.92, "Tl–I": 3.55, "Rb–I": 3.63}, "neighbours": {"Rb": "9 I (3 at 3.63, 3 at 4.00 and 3 at 4.44 Å) [3 more I at 5.08 Å]", "Tl": "6 I (3 at 3.55 and 3 at 3.59 Å)", "In1": "6 I (3 at 3.26 and 3 at 3.29 Å) [InI₆ octahedron, angles 81 to 98°]", "In2": "6 I (3 at 2.92 and 3 at 2.95 Å) [InI₆ octahedron]", "I1": "2 In at 2.95 and 3.26 Å, 1 Tl at 3.55 Å and 1 Rb at 3.63 Å", "I2": "2 In at 2.92 and 3.29 Å, 1 Tl at 3.59 Å and 2 Rb at 4.00 and 4.44 Å"}, "lowest_mixture_of_other_formulas": [{"formula": "RbInI4", "space_group": "R3c", "share_of_atoms": 0.6, "formation_energy_eV_per_atom": -1.017, "structure_is_from": "the Materials Project"}, {"formula": "InI", "space_group": "Cmcm", "share_of_atoms": 0.2, "formation_energy_eV_per_atom": -0.522, "structure_is_from": "the Materials Project"}, {"formula": "TlI", "space_group": "Cmcm", "share_of_atoms": 0.2, "formation_energy_eV_per_atom": -0.724, "structure_is_from": "the Materials Project"}], "energy_above_that_mixture_meV_per_atom": 54}, "structure": {"cell": {"a": 8.697, "c": 19.746}, "sites": [["Rb", "3a", 0, 0, 0], ["Tl", "3a", 0, 0, 0.5355], ["In", "3a", 0, 0, 0.2545], ["In", "3a", 0, 0, 0.7564], ["I", "9b", -0.0315, 0.4004, 0.0022], ["I", "9b", 0.0575, 0.7543, 0.839]], "relaxed_in": "r²SCAN+rVV10", "before_relaxation": {"source": "a calculated one from the Alexandria database", "space_group": "R3", "cell": {"a": 8.7, "c": 21.239}, "sites": [["Rb", "3a", 0, 0, 0], ["Tl", "3a", 0, 0, 0.4896], ["In", "3a", 0, 0, 0.2805], ["In", "3a", 0, 0, 0.7808], ["I", "9b", 0.0308, 0.4314, 0.0338], ["I", "9b", 0.0846, 0.7276, 0.8708]]}}, "notes_on_the_results": {"notes": ["The crystal's relaxation moved far from the starting structure.", "Through its 6 I, Tl shares a face with 1 In, edges with 3 In, and corners with 3 In. Through its 6 I, In1 shares edges with 3 Tl, and corners with 6 In (In–I–In 149 to 152°). Through its 6 I, In2 shares a face with 1 Tl, and corners with 3 Tl and 6 In (In–I–In 149 to 152°). That count leaves out Rb.", "No moments survive from a start with parallel spins.", "The band gap is indirect, from the zone-boundary point k = (0, 0.5, 1) to the zone-boundary point k = (0.5, 0, 0.5). The least direct gap lies at the zone-boundary point k = (0.5, 0, 0.5). Here k is in the reciprocal axes of the conventional cell."], "on_the_method": {"known_error": "On compounds with a large volume per atom in our tests, it missed measured formation enthalpies by 0.06 eV per atom and volumes by 1.7% on average. Its competing phases and elements may have used any of our builds. Put on one zero, their energies agreed within 0.13 meV per atom in nine of ten, but about one magnetic run in fifty ended in another state."}}, "run_times": {"relaxation_and_ground_state": ["The learned potential PET-MAD, first guess at the structure, which DFT may not use (10 atoms): 14 s on 4 vCPUs (AMD EPYC).", "Our DFT code, r²SCAN+rVV10 single point, 2 runs (10 atoms, 3×3×3 k-mesh): 13 s and 27 s (spin-polarised) on 4 vCPUs (Intel Xeon).", "Our DFT code, r²SCAN+rVV10 relaxation, 2 runs (10 atoms): 14 s (98 k-points, 2 steps) and 30 s (50 k-points, 13 steps) on 16 vCPUs (Intel Xeon).", "Our DFT code, r²SCAN+rVV10 single point with band energies, 2 runs (10 atoms, 4×4×4 k-mesh): 15 s (bands at 38 k-points) and 28 s (bands at 72 k-points) on 16 vCPUs (Intel Xeon).", "Our DFT code, r²SCAN+rVV10+SOC single point with band energies (10 atoms, 3×3×3 k-mesh, bands at 8 k-points): 17 s on 16 vCPUs (Intel Xeon).", "Together these used 31 vCPU-minutes."]}}